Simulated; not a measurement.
{"formula": "CeMg2H7", "space_group": "P4_12_12", "property": "dielectric response", "method": {"name": "r²SCAN finite displacements for the vibrations and the Born charges, by forces and Berry phases, and PBEsol+U (U = 4 eV on Ce) perturbation theory for the electronic permittivity, at 0 K, in its magnetic order", "program": "dft", "known_error": "In our tests on magnetic insulators, nearly all with a U, PBEsol's electronic permittivity on its own structures was typically 17% above the measured one (17 crystals, whose mean errors ran from 5 to 40%), and in CrN, where it stood in as it does here, both permittivities were about 35% above those of one measured film."}, "notes": ["The indices and the reflectance, at normal incidence, hold well below the gap and above the vibrations, and the polarisability is by Clausius and Mossotti's relation. A single permittivity is a mean over directions, and the single index and the reflectance follow from the mean electronic permittivity. The principal indices are listed lowest first, and the birefringence is their spread.", "Tensors have x along a and y in the plane of a and b, and a Born tensor is that of the atom at its site's listed position, with a row for each direction of the field. An element's sites are numbered in the structure's order.", "The listed frequencies are harmonic, at Γ and transverse, with each degenerate set given once. Stability away from Γ wasn't calculated.", "The static permittivity is for a cell that keeps its shape, so it leaves out any part from a piezoelectric strain.", "The remaining notes are on the crystal's structure and ground state.", "r²SCAN leaves the 4f electron of trivalent Ce at the Fermi level, which can make an insulator a metal. A partly filled 4f shell has several states in r²SCAN, and a calculation can end in one that is up to 0.1 eV per atom above the lowest.", "Beside the open 4f shell of trivalent Ce, Eu or Yb, the gap in r²SCAN usually opens at the 4f levels, and was 4 to 8 times too narrow in our tests on five oxides.", "r²SCAN can choose the wrong magnetic order, or give one to a crystal that really has none."], "caution": "Some of these results are doubtful; see the notes after them.", "structure": {"cell": {"a": 6.28, "c": 9.435}, "sites": [["Ce", "4a", 0.2277, 0.2277, 0], ["Mg", "8b", 0.025, 0.7372, 0.9004], ["H", "4a", 0.7413, 0.7413, 0], ["H", "8b", 0.0352, 0.9657, 0.3793], ["H", "8b", 0.0626, 0.4285, 0.8231], ["H", "8b", 0.1614, 0.6961, 0.5046]], "relaxed_in": "r²SCAN", "starting_structure": "a calculated one from the Materials Project"}, "values": {"static_permittivity": 17.6, "electronic_permittivity": 6.71, "ionic_permittivity": 10.9, "refractive_index": 2.59, "principal_refractive_indices": [2.577, 2.577, 2.617], "birefringence": 0.04, "reflectance_below_the_gap": 0.196, "electronic_polarisability_Å3_per_formula_unit": 14.6, "static_permittivity_tensor": [[16.3, 0, 0], [0, 16.3, 0], [0, 0, 20.3]], "electronic_permittivity_tensor": [[6.64, 0, 0], [0, 6.64, 0], [0, 0, 6.85]], "born_charges_e": [{"site": "Ce", "mean": 3.22, "tensor": [[3.2, -0.02, -0.09], [-0.02, 3.2, 0.09], [-0.13, 0.13, 3.24]]}, {"site": "Mg", "mean": 2.08, "tensor": [[1.97, 0.01, 0.13], [0.11, 2.17, 0.19], [0.17, 0.03, 2.11]]}, {"site": "H1", "mean": -1.04, "tensor": [[-0.98, 0.03, -0.01], [0.03, -0.98, 0.01], [0, 0, -1.15]]}, {"site": "H2", "mean": -1.09, "tensor": [[-1.17, 0, 0.33], [0, -1.1, 0], [0.29, -0.05, -0.99]]}, {"site": "H3", "mean": -1.01, "tensor": [[-1.1, 0.01, -0.24], [-0.04, -0.92, 0.1], [-0.2, 0.13, -1.0]]}, {"site": "H4", "mean": -1.08, "tensor": [[-1.21, 0.03, 0.09], [0.08, -0.87, 0.02], [0.09, 0.09, -1.16]]}], "infrared_active_frequencies_cm-1": [111, 118, 137, 140, 166, 177, 224, 243, 248, 269, 269, 302, 467, 549, 607, 639, 672, 680, 711, 755, 777, 825, 831, 853, 882, 923, 927, 959, 982, 1003, 1024, 1054, 1074, 1098, 1111, 1141, 1178, 1179, 1237, 1246, 1258, 1262, 1311, 1331], "permittivity_that_each_adds": [0.27, 0.05, 0.02, 0.25, 0.01, 0.0, 0.11, 0.05, 0.07, 0.04, 0.01, 0.01, 2.17, 1.47, 1.63, 0.65, 0.17, 0.0, 1.73, 0.09, 0.38, 0.44, 0.36, 0.0, 0.14, 0.04, 0.39, 0.03, 0.0, 0.16, 0.07, 0.0, 0.01, 0.0, 0.02, 0.0, 0.02, 0.0, 0.0, 0.02, 0.0, 0.01, 0.01, 0.0], "other_optical_frequencies_cm-1": [92, 92, 114, 132, 140, 177, 180, 182, 238, 242, 261, 283, 352, 419, 544, 598, 625, 700, 744, 760, 768, 813, 816, 855, 943, 947, 972, 988, 1002, 1027, 1036, 1055, 1070, 1102, 1119, 1128, 1179, 1195, 1207, 1226, 1228, 1262, 1293, 1320], "highest_polar_longitudinal_frequency_cm-1": 1333}, "ground_state": {"method": "r²SCAN", "program": "dft", "energy_above_hull_meV_per_atom": 4, "magnetic_order": "ferromagnetic", "kind_of_order_is_decided_in_this_method": false}, "notes_on_the_results": {"notes": ["Perturbation theory here doesn't take r²SCAN with spin, so the electronic permittivity is PBEsol+U's, on the same structure. HSE06 gave no electronic permittivity. Its response stopped, since the state that its electrons had reached wasn't a minimum of the energy. So PBEsol stood in for HSE06, with a U of 4 eV on Ce. In our tests PBEsol+U's value was 8 to 34% above HSE06's in seven magnets, and 81% in one with a narrow gap, so it doesn't compare well with another crystal's in HSE06.", "Of the 10.9 that the ions add to the mean permittivity, 2.17 comes from the vibration at 467 cm⁻¹ (kinetic energy 97% H), 1.73 from that at 711 cm⁻¹ (98% H) and 1.63 from that at 607 cm⁻¹ (98% H). The lowest vibration that adds 0.1 or more is at 111 cm⁻¹ (82% Ce and 16% Mg), and adds 0.27. The polar vibrations' mean frequency, weighted by what each adds and taken over inverse squares, is 388 cm⁻¹.", "The lowest optical vibration's kinetic energy is 86% Ce and 13% Mg, and the highest one's 100% H.", "With so narrow a gap the electronic permittivity can be far off.", "For comparison, the crystal was relaxed again and calculated wholly in PBEsol, with a U of 4 eV on Ce. Its volume there is 1.4% smaller. Its gap on the k-mesh is then 2.08 eV. That gives a mean electronic permittivity of 6.76 and a static one of 17.5, with the lowest vibration at 90 cm⁻¹. That relaxation, and any run in PBEsol with phonons or Berry phases, count in this record's times, but not in its values.", "The open shell's electrons have several states, with different dipoles. All the moved cells for the Born charges took their starting electrons from the resting crystal, and each one's energy shows that it kept that state.", "With an atom moved, some runs found a state of the electrons up to 9 meV lower in their cell of 40 atoms. So the state of the ground state's own run, which the vibrations and the Born charges are for, isn't this method's lowest, and may be a saddle point. The lower one may have other charges.", "In the state that the vibrations and the Born charges are for, the structure isn't fully relaxed, and has forces of up to 0.04 eV/Å.", "In a further calculation of this crystal's vibrations in PBEsol+U, the DFT code warned that the electrons are unstable, or barely stable, in that functional. So its electronic permittivity is less sure than usual, as is all that rests on it.", "The remaining notes are on the crystal's structure and ground state.", "The magnetic order is undecided, since the lowest states are too close to rank with confidence.", "The gap depends on the order: in r²SCAN and on the same k-points, another state, with opposed spins and no net moment, has a gap that is 0.08 eV wider."]}, "run_times": {"this_property": ["r²SCAN finite-difference Γ-point phonons with their ground state (40 atoms, 100 k-points, spin-polarised): 38 min on 16 vCPUs (AMD EPYC).", "r²SCAN single point with Berry-phase polarisation, 31 runs (40 atoms, 144 k-points, spin-polarised): 2.2 to 28 min each on 16 vCPUs (AMD EPYC), summing to 8.3 h.", "r²SCAN series of single points with Berry-phase polarisation, all started from the first one's electrons, 6 runs (40 atoms, 144 k-points, spin-polarised): from 15 min to 22 min (both of those: 7 cells) on 16 vCPUs (Intel Xeon), summing to 1.8 h.", "HSE06 single point (40 atoms, 36 k-points, spin-polarised): 11 min on 16 vCPUs (AMD EPYC).", "HSE06 DFPT permittivity and Born charges with their ground state, stopped by an error, 2 runs (40 atoms, 36 k-points, spin-polarised): 22 to 26 min each on 32 vCPUs (AMD EPYC).", "PBEsol+U single point, 2 runs (40 atoms, 36 k-points, spin-polarised): 45 to 78 s each on 4 vCPUs (AMD EPYC).", "PBEsol+U single point, 2 runs (40 atoms, 100 k-points, spin-polarised): 25 to 28 s each on 16 vCPUs (AMD EPYC).", "PBEsol+U search for the lowest filling of the orbitals (40 atoms, 8 k-points, spin-polarised, light settings): 64 s on 4 vCPUs (AMD EPYC).", "PBEsol+U single point with band energies, 6 runs (40 atoms, 100 k-points, spin-polarised): from 33 s (bands at 11 k-points) to 49 s (bands at 43 k-points) on 16 vCPUs (AMD EPYC), summing to 3.9 min.", "PBEsol+U DFPT permittivity and Born charges with their ground state (40 atoms, 36 k-points, 384-point k-mesh for the field's response in a reduced basis, spin-polarised): 3.7 min on 16 vCPUs (AMD EPYC).", "PBEsol+U relaxation (40 atoms, 36 k-points, spin-polarised, 7 steps): 1.7 min on 16 vCPUs (AMD EPYC).", "PBEsol+U DFPT Γ-point phonons, permittivity and Born charges with their ground state (40 atoms, 36 k-points, 384-point k-mesh for the field's response in a reduced basis, spin-polarised): 35 min on 16 vCPUs (AMD EPYC).", "Together these used 213 vCPU-hours."]}}